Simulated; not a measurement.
{"molecule": "PF3", "what": "The cross section and rate for the ionisation of phosphorus trifluoride by electrons, with its polarisability, in the gas", "formula": "F3P", "about": "Each species is calculated as one molecule in vacuum, in its lowest form found. Molecules are chosen to fill series, and some have never been made.", "series": ["The ions of MF3, in the gas", "The ions of PF2X, in the gas", "The ions of PX3, in the gas", "The ions of PH₃₋ₙFₙ, in the gas", "The ions of PFₙ, in the gas", "The ions of PF₃₋ₙClₙ, in the gas", "The ions of PF₃₋ₙBrₙ, in the gas"], "method": {"structure": "The lowest form found of the neutral, a singlet, from starts that the learned potential OrbMol-v2 proposed. It was relaxed in ωB97X-D3(BJ), in PySCF.", "cross_section": "The binary-encounter-Bethe (BEB) model of Kim and Rudd (Phys. Rev. A 50, 3954), a formula with no fitted constant, on the binding and kinetic energies of Hartree–Fock orbitals from PySCF 2.15.1. Those are in def2-TZVP. The level with the largest share (95%) of the orbital that ωB97X-D3(BJ)'s ion lacks is moved to ωB97M-V's vertical ionisation energy, as is any that lies above that, and the others keep Hartree–Fock's energies, which are often too deep. The rates depend strongly on those levels, so they're rougher than the peak. It's the total over all the ions that a collision gives, but leaves out excitation followed by autoionisation. Orbitals of like energies are listed together. Atoms beyond Ne have that basis uncontracted, and SBKJC core potentials, after Huo and Kim (Chem. Phys. Lett. 319, 576). Ionisation from those cores is left out.", "on_G₀W₀'s_levels": "The same sum, on ωB97X-D3(BJ)'s orbitals in that basis, with their binding energies from PySCF's G₀W₀ (density-fitted, by analytic continuation), and with no level moved. Each estimates a band of the photoelectron spectrum, without spin–orbit coupling, though beyond about 20 eV a real band often breaks up into satellites. Levels that DFT puts deeper than 40 eV only keep DFT's energies, and are marked so. A level's make-up is Löwdin's, in the free atoms' orbitals.", "dipole_and_polarisability": "ωB97M-V without its VV10 term, in PySCF, with all electrons in x2c-TZVPPall and diffuse functions. The polarisability is the electronic part alone, from the dipole in small static fields."}, "checks_against_measurements": ["On 13 measured peak cross sections of main-group molecules (etchants, CO2 and halides of Si, Ga, Ge and Sn), BEB on Hartree–Fock's levels is off by a mean of 1.54 Å² (20.6%), and it misses the limits that were set beforehand (20% in values, 50% in their differences, and 85% of those with the right sign). Its mean signed error is -9.8%, and its largest is 3.71 Å². Its differences between related molecules are 38% off, and 10 of the 11 that are clearly not zero have the right sign. On those 13, BEB on G₀W₀'s levels is off by 22.7%, and misses the limits too. On 7 more (alcohols, oxides of nitrogen and C2H2), which are too few to judge, the two are off by 12.5% and 20.6%, or 16.1% and 19.5% with a rough value for SiMe4.", "The rates, and the cross sections away from the peak, aren't checked.", "On 240 measured photoelectron bands up to 20 eV, of 50 small closed-shell molecules with no metal (matched in order), G₀W₀ is off by a mean of 0.24 eV (1.6%) and at most 1.0 eV, which passes the limit of 3% that was set beforehand. On 58 measured first bands of closed shells, many with heavy atoms, G₀W₀ is off by a mean of 0.15 eV (1.3%) and at most 0.5 eV, which passes the limit of 3% that was set beforehand. Radicals' aren't checked.", "On 16 measured polarisabilities (of hydrides, halides, three metallocenes and OsO4), ωB97M-V is off by a mean of 0.31 Å³ (3.6%), which passes the limit of 6% that was set beforehand, as do its trends. Its mean signed error is -2.2%, and its largest is 0.93 Å³. Its differences between related molecules are 11% off, and 23 of the 23 that are clearly not zero have the right sign."], "vertical_ionisation_energy_eV": {"ωB97M-V": 12.18, "PBE0-D3(BJ)": 12.03, "r²SCAN-D4": 11.82, "B2GP-PLYP-D3(BJ)": 12.14, "CCSD(T)": 12.26}, "Hartree–Fock_orbitals_[binding_eV,kinetic_eV,electrons]": [[12.6, 39.2, 2, "moved to the ionisation energy"], [18.2, 90.6, 2], [18.5, 88.5, 4], [19.7, 81.8, 4], [20.9, 70.2, 2], [21.5, 75.3, 4], [25.0, 63.8, 2], [44.5, 104.8, 4], [46.0, 93.0, 2], [716.8, 1013.4, 6]], "BEB_cross_section_Å²": {"15 eV": 0.21, "20 eV": 0.623, "30 eV": 2.16, "50 eV": 3.99, "70 eV": 4.79, "100 eV": 5.16, "200 eV": 4.75, "500 eV": 3.14, "1000 eV": 2.0}, "its_peak": {"eV": 113, "Å²": 5.19}, "BEB_rate_coefficient_for_Maxwellian_electrons_m³_per_s": {"kT = 2 eV": {"value": 2.7e-17, "with_the_methods'_highest_and_lowest_ionisation_energies": [2.5e-17, 3.3e-17]}, "kT = 3 eV": {"value": 3e-16, "with_the_methods'_highest_and_lowest_ionisation_energies": [2.9e-16, 3.5e-16]}, "kT = 5 eV": {"value": 2.8e-15, "with_the_methods'_highest_and_lowest_ionisation_energies": [2.8e-15, 3e-15]}, "kT = 10 eV": {"value": 2.1e-14, "with_the_methods'_highest_and_lowest_ionisation_energies": [2.1e-14, 2.2e-14]}}, "on_G₀W₀'s_levels": {"G₀W₀_levels_[binding_eV,kinetic_eV,electrons,make-up]": [[12.2, 47.3, 2, "36% P 3s, 33% F 2p"], [15.9, 92.8, 2, "100% F 2p"], [16.4, 89.4, 4, "98% F 2p"], [17.5, 82.0, 4, "98% F 2p"], [18.6, 65.9, 2, "80% F 2p"], [19.5, 76.1, 4, "84% F 2p"], [22.6, 64.3, 2, "60% F 2p, 24% P 3s"], [38.4, 105.5, 4, "88% F 2s"], [39.8, 90.6, 2, "76% F 2s"], [674.9, 1012.8, 6, "100% F 1s", "DFT's"]], "BEB_cross_section_Å²": {"15 eV": 0.184, "20 eV": 0.869, "30 eV": 2.74, "50 eV": 4.78, "70 eV": 5.63, "100 eV": 6.0, "200 eV": 5.45, "500 eV": 3.57, "1000 eV": 2.27}, "its_peak": {"eV": 108, "Å²": 6.01}, "BEB_rate_coefficient_for_Maxwellian_electrons_m³_per_s": {"kT = 2 eV": 2.8e-17, "kT = 3 eV": 3.5e-16, "kT = 5 eV": 3.5e-15, "kT = 10 eV": 2.6e-14}, "agreement": "Its first level, at 12.21 eV, is within 1% of ωB97M-V's vertical ionisation energy. Its peak is 16% above that on Hartree–Fock's levels, and its rate at kT = 3 eV is 16% above theirs."}, "in_ωB97M-V": {"dipole_moment_D": 1.1, "mean_polarisability_Å³": 3.9}, "atoms_in_ωB97X-D3(BJ)_Å": "P 0.000 0.000 0.000; F 1.332 -0.705 -0.461; F 0.593 1.443 0.221; F 0.025 -0.469 1.504", "run_times": ["ωB97X-D3(BJ) relaxations of a neutral species, with its vibrations, and its single points in four functionals and with spin–orbit coupling, and its ions at that structure, its Hartree–Fock orbitals and its dipole in small fields, in PySCF (4 atoms): 63 s on 4 vCPUs (AMD EPYC).", "ωB97X-D3(BJ) single points of a neutral and its cation, with the neutral's Hartree–Fock orbitals and G0W0 levels, in PySCF (4 atoms): 26 s on 4 vCPUs (AMD EPYC)."]}